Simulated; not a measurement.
{"formula": "Na3PuBr6", "space_group": "R3", "property": "magnetic ground state among collinear orders", "method": {"name": "r²SCAN+U (U = 1 eV on Pu)", "program": "dft", "known_error": "Our tests don't give its error for the magnetic order of a compound of Np or Pu, and it can choose the wrong order, or give one to a crystal that really has none."}, "notes": ["The moments are spins alone, and a site's is that within a sphere whose radius is about 0.4 of its atom's shortest bond.", "The values with spin–orbit coupling rest on a further run, with no atom moved and the spins started along c. All the others leave it out. A small change in an actinide's spin doesn't show that the coupling matters little.", "The moments on plutonium are the spins alone, without the orbital moment, which opposes the spin and is usually as large or larger. The real moments on plutonium, and their order, may be quite different, or they may vanish. With five 5f electrons plutonium's real moment is about 1 μB at most, and with six it is zero, so a larger spin here doesn't mean a larger real moment.", "With spin–orbit coupling a gap in r²SCAN+U is usually too narrow, so it needn't be nearer the real one than the gap without."], "caution": "Some of these results are doubtful; see the notes after them.", "values": {"magnetic_order": "ferromagnetic", "kind_of_order_is_decided_in_this_method": false, "net_moment_μB_per_formula_unit": 5.0, "magnetisation_T": 0.18, "site_moments_μB": {"Pu": 4.81}, "with_spin_orbit": {"sizes_of_spin_moments_μB": {"Pu": 4.65}, "net_spin_moment_μB_per_formula_unit": 4.86}, "without_it_on_the_same_k_points": {"sizes_of_spin_moments_μB": {"Pu": 4.81}, "net_spin_moment_μB_per_formula_unit": 5.0}, "list_of_orders": [{"order": "parallel spins", "energy_meV_per_magnetic_atom": 0}, {"order": "spins opposed in 2/3 of the Pu–Pu pairs at 7.39 Å and all at 7.95 Å", "energy_meV_per_magnetic_atom": 0.0}, {"order": "spins opposed in none of the Pu–Pu pairs at 7.39 Å and all at 7.95 Å", "energy_meV_per_magnetic_atom": 0.0}, {"order": "spins opposed in 2/3 of the Pu–Pu pairs at 7.39 Å and none at 7.95 Å", "energy_meV_per_magnetic_atom": 0.1}]}, "structure": {"cell": {"a": 7.392, "c": 20.145}, "sites": [["Na", "3a", 0, 0, 0], ["Na", "3a", 0, 0, 0.1951], ["Na", "3a", 0, 0, 0.4942], ["Pu", "3a", 0, 0, 0.6883], ["Br", "9b", 0.0287, 0.3458, 0.7633], ["Br", "9b", 0.0284, 0.6656, 0.2641]], "relaxed_in": "r²SCAN+U (U = 1 eV on Pu)", "starting_structure": "a calculated one from the Alexandria database"}, "ground_state": {"method": "r²SCAN+U", "program": "dft", "energy_above_hull_meV_per_atom": 6}, "notes_on_the_results": {"notes": ["By their coarse meshes of k-points, the list's energies can be several meV off.", "The magnetic order is undecided, since the lowest states are too close to rank with confidence. One of them has opposed spins and no net moment, and the values are for another. The spins lie 7.4 Å or more apart and hardly couple, so they would be paramagnetic at all but the lowest temperatures.", "This is the lowest state found from eight collinear starts. The list's distances and energies, per Pu, are from rougher runs with fewer k-points, on the structure relaxed from parallel spins. With the full k-points, and relaxed only where that promised a gain, the best other state lies within 0.1 meV per Pu of it.", "An order of the f orbitals shifts atoms by up to 0.02 Å, which is averaged out in the structure that is given. Before that averaging, Pu has 6 Br at 2.88 to 2.91 Å.", "The electrons with a U may settle in several states, and this is the lowest that a search found in this cell. The orbitals with a U have less symmetry than the starting structure, and the atoms were free to follow. A run that starts from free atoms' orbitals, with high parallel spins, ends instead in another insulating state. That lies 5 meV per atom above the lowest state that a search of the orbitals finds, with both on a starting guess that a learned potential had relaxed and DFT hadn't."]}}